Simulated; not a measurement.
{"formula": "Tl2PbMnCl6", "space_group": "P-1", "property": "altermagnetism and spin splitting", "method": {"name": "r²SCAN+U+rVV10 (U = 1.7 eV on Mn)", "program": "dft", "known_error": "Its classing of a given order agreed with a second analysis for all 137 antiferromagnets in our tests, so it is as sure as the calculated order and structure."}, "notes": ["The values leave out spin–orbit coupling.", "The remaining notes are on the crystal's structure and ground state.", "In our tests on five chlorides and bromides, the gap in r²SCAN with a U was up to 1.5 eV too narrow.", "With spin–orbit coupling a gap in r²SCAN+U+rVV10 is usually too narrow, so it needn't be nearer the real one than the gap without.", "r²SCAN+U+rVV10 can choose the wrong magnetic order, or give one to a crystal that really has none."], "values": {"is_altermagnet": false, "largest_spin_moment_within_a_sphere_μB": 4.46}, "structure": {"cell": {"a": 7.241, "b": 7.288, "c": 7.321, "alpha": 90.54, "beta": 117.69, "gamma": 119.36}, "sites": [["Tl", "2i", 0.4984, 0.26, 0.7284], ["Pb", "1a", 0, 0, 0], ["Mn", "1g", 0, 0.5, 0.5], ["Cl", "2i", 0.0206, 0.8099, 0.3416], ["Cl", "2i", 0.0545, 0.6936, 0.8244], ["Cl", "2i", 0.4731, 0.6911, 0.6965]], "relaxed_in": "r²SCAN+U+rVV10 (U = 1.7 eV on Mn)", "starting_structure": "a calculated one from the Alexandria database"}, "ground_state": {"method": "r²SCAN+U+rVV10", "program": "dft", "energy_above_hull_meV_per_atom": 42, "magnetic_order": "antiferromagnetic"}, "notes_on_the_results": {"notes": ["In the calculated order, spins are parallel out to 7.29 Å, and opposed in half of the Mn–Mn pairs at 7.33 Å and in all at 7.53 Å. The real crystal's pattern can be another.", "It isn't an altermagnet, since a translation takes one spin's atoms to the other's, which makes the two spins' bands the same at every k-point. None of the orders that were searched is one."]}}